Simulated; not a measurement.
{"formula": "Cs2InV2F7", "space_group": "I4/mmm", "property": "band gap", "method": {"name": "HSE06, without phonons or spin–orbit coupling", "program": "dft", "known_error": "In our tests on 44 magnetic insulators of 3d metals, HSE06 missed the measured gap, mostly an edge of absorption, by 0.7 eV on average, and was usually too wide."}, "notes": ["Whether the gap is direct is judged in the zone of the magnetic cell, which is twice as large as the crystal's primitive cell and folds its bands.", "Excitations within a partly filled d shell can absorb light far below this gap.", "HSE06 with spin–orbit coupling isn't set up here for magnets.", "Spin–orbit coupling, which is left out, may change this gap.", "The remaining notes are on the crystal's structure and ground state.", "r²SCAN+U can choose the wrong magnetic order, or give one to a crystal that really has none."], "values": {"band_gap_eV": 2.86, "gap_type": "direct", "least_direct_gap_eV": 2.86, "band_gap_with_spin_orbit_eV": null, "sizes_of_the_largest_moments_within_atomic_spheres_μB": {"V": 2.27}}, "structure": {"cell": {"a": 4.234, "c": 23.192}, "sites": [["Cs", "4e", 0, 0, 0.1855], ["In", "2a", 0, 0, 0], ["V", "4e", 0, 0, 0.4098], ["F", "2b", 0, 0, 0.5], ["F", "4e", 0, 0, 0.32], ["F", "8g", 0, 0.5, 0.0905]], "relaxed_in": "r²SCAN+U (U = 1 eV on V)", "starting_structure": "a calculated one from the Alexandria database"}, "ground_state": {"method": "r²SCAN+U", "program": "dft", "energy_above_hull_meV_per_atom": 96, "band_gap_eV": 2.0, "magnetic_order": "antiferromagnetic"}, "run_times": {"this_property": ["HSE06 single point with band energies (24 atoms, 20 k-points, bands at 5 k-points, spin-polarised): 2.1 min on 16 vCPUs (Intel Xeon)."]}}